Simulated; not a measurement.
{"formula": "ScNbPd14", "space_group": "P4/mmm", "property": "plasma frequency and Fermi velocity", "method": {"name": "r²SCAN", "program": "The DFT code and BoltzTraP2 26.3.1", "known_error": "In our tests on 28 metals, its plasma frequencies missed the measured ones by 13% in the median and were mostly too high, most of all in the magnets Fe and FeSn, at 1.7 and 2.6 times the measured."}, "notes": ["BoltzTraP2 interpolated the bands from 3672 irreducible k-points. The sums over the Fermi surface are at 300 K, without spin–orbit coupling. The plasma frequency is Drude's, unscreened. All electrons are taken to have one mean free path λ, which isn't calculated. Correlations that make electrons heavier are left out."], "structure": {"cell": {"a": 5.569, "c": 7.851}, "sites": [["Sc", "1a", 0, 0, 0], ["Nb", "1c", 0.5, 0.5, 0], ["Pd", "1b", 0, 0, 0.5], ["Pd", "1d", 0.5, 0.5, 0.5], ["Pd", "2e", 0, 0.5, 0.5], ["Pd", "2f", 0, 0.5, 0], ["Pd", "8r", 0.2523, 0.2523, 0.2459]], "relaxed_in": "r²SCAN", "starting_structure": "a calculated one from the Alexandria database"}, "values": {"plasma_frequency_eV": 3.72, "rms_fermi_velocity_1e5_m_per_s": 2.88, "resistivity_times_mean_free_path_1e-16_ohm_m2": 12.5, "lowest_plasma_frequency_eV": 3.27, "highest_plasma_frequency_eV": 3.92, "resistivity_times_mean_free_path_along_best_axis_1e-16_ohm_m2": 11.7, "resistivity_times_mean_free_path_along_worst_axis_1e-16_ohm_m2": 14.6}, "ground_state": {"method": "r²SCAN", "program": "dft", "energy_above_hull_meV_per_atom": 36, "magnetic_order": "none"}, "notes_on_the_results": {"notes": ["The plasma frequency is 3.92 eV in the ab plane and 3.27 along c, with a root mean square of 3.72. On their own k-mesh, these sums have 0.97 states per eV and atom at the Fermi level.", "The resistivity times λ is 11.7 × 10⁻¹⁶ Ω m² in the ab plane and 14.6 along c, with a harmonic mean of 12.5."]}, "run_times": {"this_property": ["r²SCAN single point with band energies, 19 runs (16 atoms, 245 k-points): from 12 s (bands at 100 k-points) to 81 s (bands at 320 k-points) on 16 vCPUs (Intel Xeon), summing to 15 min.", "BoltzTraP2, band interpolation and Boltzmann transport, 5 runs (16 atoms): from 5 s (15 bands, 100 irreducible k-points) to 26 s (15 bands, 1,404 irreducible k-points) on 4 vCPUs (AMD EPYC), summing to 52 s.", "BoltzTraP2, band interpolation and Boltzmann transport (16 atoms, 15 bands, 3,672 irreducible k-points): 62 s on 32 vCPUs (AMD EPYC).", "Together these used 4.6 vCPU-hours."]}}